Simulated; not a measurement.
{"formula": "Ti5Rh6Sn", "space_group": "Immm", "property": "Mössbauer parameters", "of": {"nucleus": "119Sn"}, "method": {"name": "r²SCAN", "program": "dft", "known_error": "In our tests its isomer shifts missed 27 measured ones by 0.12 mm/s on average, and its splittings were typically a quarter off, and too large for tin(II)."}, "notes": ["The parameters are for atoms at rest. Velocities are for the γ ray of 23.87 keV. The splitting has the sign of eQVzz, for the excited level's tabulated quadrupole moment Q of −132 mb (Stone, IAEA, INDC(NDS)-0833, 2021).", "The hyperfine field rests on the calculated magnetic order, leaves out its orbital and dipolar parts, and isn't given as a value. At Sb in Pd₂MnSb it was 15% too large (Phys. Rev. C 13, OSTI 7362589).", "The isomer shift is against CaSnO₃ or SnO₂, from the density at the nucleus by a straight line that is fitted to the measured shifts of 27 sites. How well it ranks similar crystals hasn't been tested.", "Spin–orbit coupling is left out, which can move the gradients at and beside Sn. In our tests it moved some heavy elements' by next to nothing, and Bi's in Bi₂Se₃ by over half.", "The gradients are those of the magnetic state, whose order, uneven filling of the orbitals or slight distortion can give a site a gradient or an asymmetry that the structure's symmetry forbids.", "The remaining notes are on the crystal's structure and ground state.", "r²SCAN can give a metal moments that are too large, or that the real one lacks, and can choose the wrong order."], "structure": {"cell": {"a": 4.186, "b": 6.981, "c": 12.359}, "sites": [["Ti", "2a", 0, 0, 0], ["Ti", "4i", 0, 0, 0.3222], ["Ti", "4j", 0.5, 0, 0.1519], ["Rh", "4h", 0, 0.238, 0.5], ["Rh", "8l", 0, 0.2577, 0.1706], ["Sn", "2d", 0.5, 0, 0.5]], "relaxed_in": "r²SCAN", "starting_structure": "a calculated one from the Alexandria database"}, "values": {"sites": {"Sn": {"isomer_shift_mm_per_s": 1.35, "quadrupole_splitting_mm_per_s": -0.36, "Vzz_1e21_V_per_m2": 3.94, "asymmetry": 0.77, "Vzz_axis": "along b", "contact_hyperfine_field_T": null}}}, "ground_state": {"method": "r²SCAN", "program": "dft", "energy_above_hull_meV_per_atom": 32, "magnetic_order": "antiferromagnetic"}, "notes_on_the_results": {"notes": ["At Sn the calculation gives a contact hyperfine field of size 1.8 T.", "By Löwdin's projections, Sn's valence shell holds 1.33 s and 3.08 p electrons, of which the p orbital along the axis of Vzz holds 0.99 electrons, and the two across it 1.05 each on average. These counts move charge from anions to cations, so they compare only between sites with like neighbours, and to about 0.03 electron. In our tests an imbalance of under 0.2 electron followed the gradient poorly. In a few test crystals an s electron was worth about +3.6 mm/s of shift, and a p electron −0.4."]}, "run_times": {"this_property": ["r²SCAN single point with electric field gradients, 2 runs (24 atoms, spin-polarised): 65 s (240 k-points) and 2.1 min (528 k-points) on 16 vCPUs (AMD EPYC).", "r²SCAN single point (24 atoms, 240 k-points, spin-polarised): 98 s on 16 vCPUs (AMD EPYC).", "Together these used 78 vCPU-minutes."]}}